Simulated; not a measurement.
{"formula": "LiVH4P4O14", "space_group": "P-1", "property": "orbital make-up of the electronic states", "method": {"name": "r²SCAN+U+rVV10 (U = 1 eV on V), with Löwdin's projections of the states", "program": "our DFT code", "known_error": "In our tests on eleven compounds of Cr to Ni, VASP's U, which acts on other orbitals than our DFT code's, gave the d states 1 to 9 points more of the valence edge, in one made the lowest empty state another band's, and moved the d states' centre up by up to 0.4 eV and the anion's p down by up to 0.6 in the five where those were compared, while another choice of orbitals often changes a share by 10 to 60% of itself."}, "notes": ["Our DFT code projects the states on free atoms' orbitals, made orthogonal by Löwdin's method, and our own script averages over energy, so counts and shares are approximate.", "A shell's centre is the mean energy of the middle 80% of its filled states, over all its element's atoms, and its marks are the means around their 10% and 90% points. Its count includes its share of the bonds, so a formally empty shell has one too.", "Energies are from the valence-band top, and states are counted down to −12 eV. A shell may have gaps between its marks, so its centre is a mean and needn't be a level. Weight in a distant band can pull a mark far out, and the centre too.", "The U lowers the filled states of the shell that it acts on and raises the empty ones, so these figures depend on its size.", "The shares of the highest filled and the lowest empty state are means over any states that are degenerate with them. Those within 0.3 eV can differ, since a flatter band nearby can outweigh that state.", "The rest of the states lies in shells that aren't named, such as most elements' outer s, or in no orbital, as between the atoms. Most metals' empty p shells aren't projected on, so their neighbours' counts and shares take in part of that weight.", "The remaining notes are on the crystal's structure and ground state.", "In our tests on oxides, the gap in r²SCAN with a U missed measured ones by 0.5 eV on average, and was about as often too wide as too narrow.", "r²SCAN+U+rVV10 can choose the wrong magnetic order, or give one to a crystal that really has none."], "caution": "Some of these results are doubtful; see the notes after them.", "structure": {"cell": {"a": 5.303, "b": 6.994, "c": 7.504, "alpha": 87.26, "beta": 80.33, "gamma": 65.51}, "sites": [["Li", "1a", 0, 0, 0], ["V", "1c", 0, 0.5, 0], ["H", "2i", 0.0415, 0.8189, 0.445], ["H", "2i", 0.3334, 0.0585, 0.6735], ["P", "2i", 0.3332, 0.2468, 0.3174], ["P", "2i", 0.3647, 0.6577, 0.226], ["O", "2i", 0.1246, 0.2922, 0.1891], ["O", "2i", 0.1692, 0.695, 0.0887], ["O", "2i", 0.2254, 0.2159, 0.5085], ["O", "2i", 0.2249, 0.8233, 0.3827], ["O", "2i", 0.3585, 0.3365, 0.848], ["O", "2i", 0.4254, 0.4366, 0.3155], ["O", "2i", 0.3818, 0.9395, 0.7597]], "relaxed_in": "r²SCAN+U+rVV10 (U = 1 eV on V)", "starting_structure": "a calculated one from the Materials Project"}, "values": {"filled_shells": {"V 3d": {"electrons_per_atom": 3.0, "centre_eV": -2.13, "lower_mark_eV": -6.9, "upper_mark_eV": 0.0}, "H 1s": {"electrons_per_atom": 0.3, "centre_eV": -8.85, "lower_mark_eV": -10.1, "upper_mark_eV": -5.8}, "P 3p": {"electrons_per_atom": 1.0, "centre_eV": -6.96, "lower_mark_eV": -9.8, "upper_mark_eV": -3.8}, "O 2p": {"electrons_per_atom": 4.9, "centre_eV": -4.58, "lower_mark_eV": -8.4, "upper_mark_eV": -2.3}}, "shares_within_0.3_eV_of_the_valence_band_top_percent": {"V 3d": 79, "O 2p": 18, "P 3p": 1, "the rest": 2}, "shares_within_0.3_eV_of_the_conduction_band_bottom_percent": {"V 3d": 84, "O 2p": 12, "P 3p": 2, "the rest": 2}, "shares_of_the_highest_filled_state_percent": {"V 3d": 77, "O 2p": 20, "P 3p": 1, "the rest": 2}, "shares_of_the_lowest_empty_state_percent": {"V 3d": 85, "O 2p": 11, "P 3p": 2, "the rest": 2}}, "ground_state": {"method": "r²SCAN+U+rVV10", "program": "our DFT code", "energy_above_hull_meV_per_atom": 13, "magnetic_order": "antiferromagnetic"}, "notes_on_the_results": {"notes": ["What a shell has below the lowest energy that is counted, as in the 2s bands of N, O and F, is left out, so its count can be short. That limit may run through a band here, so the marks and centres of H 1s may depend on it.", "The remaining notes are on the crystal's structure and ground state.", "The crystal's relaxation moved far from the starting structure.", "The electrons with a U may settle in several states, and this is the lowest that a search found in this cell."]}, "run_times": {"this_property": ["Our DFT code, r²SCAN+U+rVV10 single point with density of states (48 atoms, 48 k-points, 432-point k-mesh for the density of states, spin-polarised): 5.9 min on 16 vCPUs (Intel Xeon)."]}}